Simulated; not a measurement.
{"material": "amorphous SiO₂/largely crystalline HfO₂ with an oxide layer of 75% Ta and 25% Ba", "family": "dipole layers between amorphous silica and largely crystalline hafnia", "design": {"dopant": "Ta", "codopant": "Ba", "share": 25}, "added_cations_1e14_per_cm2": {"Ba": 1.81, "Ta": 5.44}, "method": "Learned potentials made this structure. NEP89 quenched the two films, and PET-MAD relaxed them, and then, with every mass set to 25 u, melted the middle of the stack at 5000 K, held it at 3200 K for 4.5 ps, cooled it to 1400 K in 9 ps and then to 100 K, and relaxed it. r²SCAN at 500 eV (PAW, Γ point, dipole correction) then relaxed it for up to 12 steps, towards 0.12 eV/Å. Atoms tagged 0 stayed where the potentials put them, and those tagged 2 moved as one body. The undoped stacks' and crystalline oxides' values were calculated beforehand in the DFT code, with the same PAW files. A threshold shift is the vacuum step of a blank, which is the same stack with a layer of HfO₂, less this stack's.", "check_against_measurements": "This method missed its check: for six elements, differences between mean shifts were 0.32 V off, where 0.25 was allowed and predicting no change gives 0.44. That supports a large change's direction, and not its size. The other quantities are unchecked. No measured shift was compared for Ba.", "limits": "There is no silicon channel, gate metal or fixed charge, and the layer was put at the interface by hand. The potentials have no explicit long-range electrostatics. PET-MAD's energies favour large dipoles more than r²SCAN's do, so it probably exaggerates differences between layers. The slab's free faces can set its gap. The melt's height is fixed by an assumed volume for each oxide, which the added thickness mostly repeats.", "note": "This is one small glass. Its step scatters from glass to glass by 0.6 to 1.2 V, depending on the layer, so only the mean of many is a prediction. A state's shares are as the DFT code divides it among the atoms, and another division would give other shares.", "zero_of_the_shifts": "The blank only adds HfO₂ to HfO₂, which should shift nothing, yet its vacuum step lies 0.26 ± 0.05 V from that of the stack with no layer, for an unknown cause. So the zero of these shifts is unsure by about that much, and those from the blank were mostly more negative than the measured ones.", "threshold_shift_of_all_cells_V": {"mean": -0.51, "standard_error": 0.082, "cells": 127, "mean_from_the_stack_with_no_layer": -0.246}, "r2SCAN": {"vacuum_step_hafnia_less_silica_eV": -0.172, "slab_gap_eV": 3.615, "highest_filled_state_shares": {"O": 0.95, "Si": 0.0, "Hf": 0.05, "Ba": 0.0, "Ta": 0.0}, "lowest_empty_state_shares": {"O": 0.35, "Si": 0.0, "Hf": 0.03, "Ba": 0.0, "Ta": 0.62}, "threshold_shift_V": -0.999, "largest_force_left_eV_per_angstrom": 0.098, "dopants": {"Ba": {"effective_coordination_number": 6.43, "oxygen_bond_angstrom": 2.744, "share_of_its_oxygens_on_Si": 0.0, "share_of_its_oxygens_on_Hf": 0.77}, "Ta": {"effective_coordination_number": 4.67, "oxygen_bond_angstrom": 1.909, "share_of_its_oxygens_on_Si": 0.05, "share_of_its_oxygens_on_Hf": 0.47}}, "Si_O_Si_bridges": 47, "oxygens_on_one_Si": 2, "O_O_bonds": 0}, "structure_from_the_learned_potentials": {"cell_angstrom": [10.5, 10.5, 30.0], "elements": "O O O O O Si Si O O O O O O O Si O O Si O O O Si Si Si Si O O Si O O O Si O Si O O O O O O O Si O O O Si O Si O O Si Si O O Si O Si O O Si Si O O O Si O Si O O Si O Si Hf Hf Hf Hf Hf O O O O Hf O O Hf O Hf Hf Hf O O O O Hf O Hf O O O O O O O O O O O O O O O Hf Hf O Hf O Hf O O O Hf O Hf O O O O Hf O Hf O Hf Hf Hf O O O O O O O O O Hf O O O O O O O Ba O O O Ba Ta O Ta O O O Ta Ta Ta O O O Ta", "tags": "1110111100111110000111101000101100000110110110000100000100101100011000012121212121222121221112221112222122112112122122121111221111112122122122111111111111111111111111111", "positions_angstrom": [[2.901, 8.677, 12.688], [2.201, 7.56, 10.424], [2.133, 4.65, 10.141], [6.349, 4.383, 5.848], [7.082, 9.032, 9.344], [2.988, 7.297, 11.812], [1.73, 4.593, 11.706], [4.544, 7.118, 11.421], [3.03, 7.819, 6.201], [0.044, 4.913, 8.579], [10.41, 0.338, 9.977], [7.937, 3.543, 12.062], [8.707, 9.998, 11.74], [6.473, 5.613, 12.126], [2.464, 10.126, 12.069], [4.617, 9.996, 6.369], [5.6, 1.878, 5.855], [1.66, 4.864, 8.635], [2.139, 3.711, 7.603], [2.304, 5.948, 12.424], [7.137, 7.966, 11.615], [6.61, 2.611, 11.765], [2.453, 8.84, 9.469], [7.954, 4.515, 6.113], [6.082, 6.814, 11.11], [3.749, 8.804, 8.55], [10.024, 2.492, 7.534], [2.183, 3.877, 5.982], [6.47, 2.646, 10.139], [4.959, 3.397, 7.928], [10.407, 8.787, 16.822], [9.446, 3.286, 11.532], [3.728, 3.622, 5.552], [8.817, 10.15, 6.249], [9.662, 0.844, 5.517], [1.021, 2.878, 5.387], [1.15, 9.013, 8.548], [5.121, 3.026, 12.343], [6.35, 6.559, 9.522], [2.187, 6.271, 8.04], [0.112, 4.369, 11.919], [3.75, 2.332, 11.782], [5.723, 0.973, 8.328], [9.462, 8.408, 9.96], [2.642, 10.096, 10.461], [6.803, 7.678, 8.4], [1.872, 5.429, 5.574], [10.202, 9.527, 9.031], [5.679, 7.827, 7.231], [3.377, 0.899, 12.496], [5.149, 3.364, 6.3], [10.038, 2.383, 5.907], [9.385, 9.998, 7.75], [8.171, 4.303, 7.728], [5.798, 0.552, 6.745], [3.958, 2.172, 10.153], [9.48, 3.697, 8.476], [8.848, 3.365, 5.367], [9.888, 1.84, 12.117], [4.233, 8.568, 7.036], [8.064, 8.891, 10.677], [9.284, 3.129, 9.945], [7.244, 10.468, 6.366], [8.555, 5.945, 5.596], [9.135, 7.288, 6.316], [2.515, 3.287, 12.235], [5.242, 2.308, 9.127], [8.223, 7.359, 7.674], [0.26, 7.228, 6.493], [1.817, 6.752, 6.529], [8.934, 8.699, 5.514], [10.114, 0.352, 11.559], [0.962, 1.385, 24.197], [5.168, 4.92, 20.367], [3.556, 3.135, 23.112], [10.023, 8.234, 20.444], [8.805, 6.635, 23.089], [3.809, 3.147, 20.937], [2.44, 4.884, 22.817], [1.877, 6.818, 17.454], [7.685, 4.886, 22.804], [2.455, 2.986, 19.457], [4.927, 3.139, 24.586], [7.369, 10.129, 24.622], [6.221, 1.384, 24.208], [9.384, 10.137, 20.896], [3.557, 6.637, 23.109], [7.732, 3.205, 19.181], [8.803, 10.135, 23.088], [2.114, 3.133, 24.633], [6.426, 1.744, 18.68], [9.279, 1.828, 14.897], [3.551, 4.98, 19.05], [6.222, 4.885, 24.206], [10.172, 3.135, 24.564], [0.966, 4.882, 24.199], [3.865, 1.418, 18.964], [6.547, 1.006, 15.532], [0.961, 6.549, 20.659], [4.966, 1.391, 22.627], [4.967, 8.385, 22.625], [7.37, 6.635, 24.62], [2.112, 6.635, 24.626], [3.768, 10.148, 20.955], [7.686, 8.384, 22.801], [10.214, 1.388, 22.607], [6.314, 3.214, 20.731], [8.954, 3.184, 20.95], [10.214, 8.389, 22.609], [8.898, 4.991, 18.963], [0.781, 7.76, 14.747], [6.223, 8.382, 24.204], [7.567, 6.448, 18.415], [7.37, 3.136, 24.622], [0.966, 8.386, 24.197], [3.84, 6.646, 21.019], [3.555, 10.138, 23.108], [4.926, 10.138, 24.58], [3.57, 5.255, 16.101], [2.111, 10.136, 24.63], [2.727, 10.149, 19.082], [9.016, 6.552, 21.07], [5.313, 1.385, 20.391], [6.269, 6.776, 20.096], [10.173, 6.636, 24.563], [4.926, 6.637, 24.585], [0.962, 3.214, 20.774], [5.208, 8.45, 20.556], [3.871, 8.348, 19.022], [2.511, 6.816, 19.487], [8.389, 4.486, 14.392], [10.26, 4.91, 20.481], [8.803, 3.136, 23.089], [10.205, 1.5, 20.482], [2.438, 1.387, 22.814], [10.214, 4.883, 22.611], [2.538, 3.033, 17.317], [2.441, 8.389, 22.816], [4.964, 4.89, 22.626], [0.464, 4.401, 15.885], [10.17, 10.141, 24.562], [7.685, 1.384, 22.811], [6.897, 1.222, 12.504], [7.78, 0.654, 14.208], [1.315, 8.736, 19.551], [8.65, 8.047, 18.981], [2.432, 9.926, 17.068], [8.741, 6.966, 13.768], [6.313, 4.693, 18.633], [0.871, 10.28, 12.408], [1.114, 4.695, 18.739], [7.845, 10.286, 17.844], [3.492, 7.876, 15.524], [8.047, 3.39, 16.987], [5.897, 7.164, 17.258], [5.212, 2.883, 16.613], [1.76, 8.353, 16.32], [1.389, 1.114, 19.471], [4.939, 6.683, 15.78], [6.032, 7.426, 14.355], [5.982, 5.09, 15.139], [8.444, 9.432, 14.972], [7.162, 5.956, 13.856], [9.247, 3.52, 15.655], [1.955, 4.744, 16.999], [8.51, 6.718, 16.492], [6.28, 10.06, 20.22], [9.168, 1.742, 18.838], [9.435, 7.9, 15.368]]}, "structure_after_r2SCAN": {"cell_angstrom": [10.5, 10.5, 30.0], "elements": "O O O O O Si Si O O O O O O O Si O O Si O O O Si Si Si Si O O Si O O O Si O Si O O O O O O O Si O O O Si O Si O O Si Si O O Si O Si O O Si Si O O O Si O Si O O Si O Si Hf Hf Hf Hf Hf O O O O Hf O O Hf O Hf Hf Hf O O O O Hf O Hf O O O O O O O O O O O O O O O Hf Hf O Hf O Hf O O O Hf O Hf O O O O Hf O Hf O Hf Hf Hf O O O O O O O O O Hf O O O O O O O Ba O O O Ba Ta O Ta O O O Ta Ta Ta O O O Ta", "tags": "1110111100111110000111101000101100000110110110000100000100101100011000012121212121222121221112221112222122112112122122121111221111112122122122111111111111111111111111111", "positions_angstrom": [[2.886, 8.676, 12.698], [2.208, 7.56, 10.425], [2.139, 4.654, 10.137], [6.349, 4.383, 5.848], [7.078, 9.037, 9.332], [2.992, 7.301, 11.818], [1.73, 4.596, 11.704], [4.548, 7.14, 11.42], [3.03, 7.819, 6.201], [0.044, 4.913, 8.579], [10.414, 0.34, 9.97], [7.937, 3.544, 12.075], [8.686, 10.027, 11.703], [6.444, 5.618, 12.174], [2.452, 10.123, 12.073], [4.617, 9.996, 6.369], [5.6, 1.878, 5.855], [1.66, 4.864, 8.635], [2.139, 3.711, 7.603], [2.312, 5.947, 12.421], [7.146, 7.971, 11.612], [6.621, 2.584, 11.804], [2.451, 8.84, 9.473], [7.954, 4.515, 6.113], [6.091, 6.81, 11.137], [3.749, 8.804, 8.55], [10.024, 2.492, 7.534], [2.183, 3.877, 5.982], [6.475, 2.591, 10.17], [4.959, 3.397, 7.928], [10.297, 8.794, 16.967], [9.443, 3.294, 11.536], [3.728, 3.622, 5.552], [8.817, 10.15, 6.249], [9.662, 0.844, 5.517], [1.021, 2.878, 5.387], [1.15, 9.013, 8.548], [5.12, 3.011, 12.34], [6.358, 6.566, 9.537], [2.187, 6.271, 8.04], [0.114, 4.38, 11.903], [3.748, 2.327, 11.782], [5.723, 0.973, 8.328], [9.457, 8.406, 9.953], [2.642, 10.092, 10.466], [6.803, 7.678, 8.4], [1.872, 5.429, 5.574], [10.202, 9.527, 9.031], [5.679, 7.827, 7.231], [3.372, 0.895, 12.499], [5.149, 3.364, 6.3], [10.038, 2.383, 5.907], [9.385, 9.998, 7.75], [8.171, 4.303, 7.728], [5.798, 0.552, 6.745], [3.954, 2.174, 10.149], [9.48, 3.697, 8.476], [8.848, 3.365, 5.367], [9.913, 1.855, 12.108], [4.233, 8.568, 7.036], [8.061, 8.899, 10.668], [9.273, 3.138, 9.945], [7.244, 10.468, 6.366], [8.555, 5.945, 5.596], [9.135, 7.288, 6.316], [2.515, 3.286, 12.224], [5.248, 2.306, 9.139], [8.223, 7.359, 7.674], [0.26, 7.228, 6.493], [1.817, 6.752, 6.529], [8.934, 8.699, 5.514], [10.102, 0.363, 11.552], [0.87, 1.367, 24.419], [5.053, 4.893, 20.59], [3.465, 3.118, 23.334], [9.921, 8.213, 20.659], [8.713, 6.618, 23.31], [3.71, 3.126, 21.145], [2.348, 4.866, 23.038], [1.761, 6.782, 17.671], [7.593, 4.868, 23.026], [2.344, 2.956, 19.677], [4.836, 3.122, 24.807], [7.278, 10.112, 24.844], [6.13, 1.366, 24.43], [9.295, 10.115, 21.105], [3.466, 6.619, 23.331], [7.624, 3.179, 19.402], [8.711, 10.117, 23.31], [2.022, 3.115, 24.855], [6.318, 1.718, 18.897], [9.138, 1.785, 15.032], [3.431, 4.962, 19.278], [6.13, 4.867, 24.427], [10.08, 3.117, 24.786], [0.874, 4.865, 24.42], [3.758, 1.392, 19.177], [6.413, 0.982, 15.678], [0.862, 6.522, 20.862], [4.875, 1.374, 22.848], [4.875, 8.368, 22.847], [7.279, 6.618, 24.841], [2.021, 6.618, 24.847], [3.668, 10.124, 21.165], [7.594, 8.367, 23.023], [10.122, 1.371, 22.829], [6.214, 3.189, 20.954], [8.852, 3.166, 21.165], [10.123, 8.371, 22.831], [8.777, 4.967, 19.178], [0.666, 7.618, 14.976], [6.132, 8.365, 24.425], [7.454, 6.416, 18.645], [7.278, 3.119, 24.843], [0.874, 8.368, 24.418], [3.741, 6.635, 21.236], [3.463, 10.121, 23.33], [4.834, 10.121, 24.802], [3.435, 5.224, 16.306], [2.019, 10.118, 24.851], [2.621, 10.126, 19.289], [8.915, 6.533, 21.276], [5.204, 1.362, 20.613], [6.159, 6.762, 20.297], [10.081, 6.619, 24.785], [4.834, 6.619, 24.807], [0.863, 3.197, 20.996], [5.101, 8.438, 20.783], [3.777, 8.333, 19.235], [2.418, 6.809, 19.71], [8.241, 4.431, 14.537], [10.152, 4.888, 20.701], [8.711, 3.118, 23.311], [10.1, 1.481, 20.703], [2.347, 1.37, 23.036], [10.122, 4.866, 22.833], [2.427, 3.003, 17.531], [2.349, 8.371, 23.037], [4.873, 4.872, 22.848], [0.314, 4.32, 16.105], [10.078, 10.123, 24.784], [7.594, 1.367, 23.032], [6.909, 1.229, 12.603], [7.65, 0.604, 14.376], [1.21, 8.711, 19.754], [8.543, 8.022, 19.179], [2.323, 9.874, 17.28], [8.593, 6.938, 13.94], [6.194, 4.66, 18.857], [0.856, 10.273, 12.396], [0.983, 4.652, 18.938], [7.761, 10.273, 18.05], [3.385, 7.855, 15.702], [7.914, 3.341, 17.166], [5.798, 7.074, 17.41], [5.076, 2.844, 16.841], [1.659, 8.298, 16.525], [1.285, 1.083, 19.704], [4.817, 6.621, 15.941], [5.9, 7.367, 14.485], [5.825, 5.037, 15.247], [8.331, 9.392, 15.138], [7.034, 5.912, 13.969], [9.094, 3.469, 15.82], [1.812, 4.698, 17.208], [8.428, 6.67, 16.703], [6.179, 10.038, 20.437], [9.068, 1.729, 19.052], [9.317, 7.843, 15.563]]}, "run_times": ["melt and quench of 2 cells with the learned potential PET-MAD, 64 runs (169 atoms): 2,035 to 5,130 s each on 4 vCPUs (AMD EPYC, Intel Xeon).", "r²SCAN relaxation, 128 runs (169 atoms): 124 to 1,449 s each on 16 vCPUs (AMD EPYC, Intel Xeon).", "HSE06 single point, 4 runs (169 atoms): 440 to 736 s each on 16 vCPUs (AMD EPYC, Intel Xeon)."]}